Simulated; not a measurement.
{"step": "Rh(PF3)* → Rh* + PF3*", "covered_by": "Si*, 24 in the cell, or 15.2 a nm²", "face": "MnP-type RhSi(011)", "about": "Part of a network of reactions for the thermal atomic layer deposition of RhSi on itself. The slab was cut from the crystal at rev-vdW-DF2's lattice (a = 5.570, b = 3.107, c = 6.393 Å), and is 7.0 Å thick, with its lowest 50% of atoms held and Si outermost. In rev-vdW-DF2 it had the lowest surface energy of 38 endings of 9 low-index faces that aren't polar, each in its smallest cell, at chemical potentials midway between those of the film's equilibria with its two neighbouring solids. In rev-vdW-DF2's tests of this slab with Cl, CO and an adatom, a finer k-mesh than the energies' moved an energy of adsorption by up to 0.02 eV (1.2%), and more held layers by 0.05 eV (3.8%), where the percentages are of those energies' mean size. The film is taken to be this form of the crystal, though it may grow in another, or be amorphous.", "method": "Plane-wave PAW DFT in our DFT code. rev-vdW-DF2 made the structures and vibrations, from starts that learned potentials proposed, and r²SCAN+rVV10, optB88-vdW and RPBE are single points on those structures. optB88-vdW is close kin to rev-vdW-DF2, so their agreement shows little. RPBE has no dispersion, so it binds large fragments too weakly, to the slab and to each other. A star marks what is adsorbed. Energies are electronic, with no zero-point energy unless they say so. PET-MAD ran with D3 dispersion. The slab is Rh48Si48, with its lowest 48 atoms held, in a cell of 1.58 nm² by 27.5 Å, with a dipole correction. Its k-mesh is 2×2 shifted for structures and 2×2 shifted for energies, which are extrapolated from a Gaussian smearing of 0.2 eV. Each energy had a search for lower electronic states. rev-vdW-DF2's also tested for a magnet, and the other methods have spin only where it found one. In a bond or a structure the slab's atoms are marked (s) and the layer's (l), and z is from the slab's highest atom under the layer alone. Atoms count as bonded within 1.22 times the sum of their covalent radii plus 0.1 Å, and hollows of different stacking aren't told apart. Wavenumbers are with the slab held still, so by the reduced mass the stretch of a bond to one of its atoms is too low, by up to about half where that atom is much the lighter. The layer is held still too, so the stretch of a heavy atom's bond to one of its light atoms can be several times too low. The layer serves as the surface. Its atoms stay near their places in the lowest arrangement found in which all touch the slab, and none of the slab's moves by over about 1.8 Å. Each energy is taken against that layer alone. Whatever the equation names is added to the whole layer. Whether such a layer would form, or last at a process's temperature, isn't tested here. Each reactant and product is at its lowest found, in a cell of its own with the whole layer.", "the_layer_alone_in_rev-vdW-DF2": {"copies_by_their_bonds": {"Si to 2 Rh and 1 Si": 8, "Si to 1 Si": 7, "Si to 1 Rh and 1 Si": 5, "Si to 1 Rh and 2 Si": 4}, "contacts_of_bonding_length_between_copies": {"Si–Si": 34}}, "search": "The learned potential PET-MAD began 18 scans and 40 guesses with the bonds half made, and refined the lowest. DFT tried 4 of its lowest paths, and a lower one may exist. Moves between sites are taken to be faster than the step.", "known_errors": ["Against 15 barriers of small molecules on Ru, Rh, Ir and NiAl, derived from measurements (three are those of functionals that match molecular beams, one of them RPBE), the mean absolute error was 0.41 eV (46% of the mean size) in rev-vdW-DF2, 0.50 (55%) in r²SCAN+rVV10, 0.35 (39%) in optB88-vdW and 0.16 (18%) in RPBE. On average rev-vdW-DF2 put the 7 from the gas 0.56 eV (77%) too low, the 5 splittings on the surface 0.29 eV (31%) too low and the 3 recombinations 0.28 eV (22%) too high. In rev-vdW-DF2, 29 differences between them of over 0.2 eV (0.87 on average) were 58% off, and 86% had the right sign. So rev-vdW-DF2 missed our pass mark (0.2 eV and 25%, with differences under 50% off and 85% right in sign). RPBE met it. Trends between faces are barely tested. No measured case had a halogen, a precursor or a large ligand, or was on Mo or a silicide.", "In all 26 whole reactions that were checked against tabulated enthalpies (of metal halides, carbonyls and RuO₄), all four methods put the way from the gaseous precursor to the film too far uphill, by a mean 1.6 to 1.9 eV a molecule (47% to 57% of the mean size). Their spread doesn't show this error, and how it's shared among the steps is unknown.", "That check is of clean faces. Among spectators only two values were checked, water's binding among O on Ru and CO's barrier to burning among O on Rh (with 0.44 of a layer, against the measured 0.5), and the mean absolute error was 0.18 eV (20% of the mean size) in rev-vdW-DF2, 0.33 (37%) in r²SCAN+rVV10, 0.18 (21%) in optB88-vdW and 0.27 (30%) in RPBE. These are too few for a pass.", "A lower arrangement may exist. A fragment that is no step's reactant has seldom had such a start.", "Of 161 random states and tops on covered faces, a search twice as long from another seed found one lower by over 0.1 eV for 29 (18%), by 1.12 eV at most, and only a higher one for 25. It found one for 1 of the 2 that had none.", "In 14 random cases with no spin in the narrower cells, VASP's r²SCAN+rVV10 gave the saddles' heights over their two ends within 0.008 eV of this program's on average (1.0% of their mean size), and 0.04 eV at worst."], "outcome": "On the lowest proposed path DFT couldn't converge this step's saddle, so the barrier is only an estimate, which may be too high or too low. The top is no stationary point: DFT relaxed it with its reacting coordinates held where PET-MAD's path was highest, and with springs on any other bond within the adsorbate that was about to part. Its distances from the slab were held too, as a first relaxation slid away from that point or was otherwise unsound. ", "top_above_the_reactants_eV": {"clean": {"rev-vdW-DF2": 1.48, "r²SCAN+rVV10": 1.59, "optB88-vdW": 1.47, "RPBE": 1.65}}, "top_above_the_products_eV": {"clean": {"rev-vdW-DF2": 0.79, "r²SCAN+rVV10": 0.83, "optB88-vdW": 0.79, "RPBE": 0.9}}, "reaction_energy_eV": {"covered": {"rev-vdW-DF2": 1.44, "r²SCAN+rVV10": 1.7, "optB88-vdW": 1.42, "RPBE": 1.37, "range": "0.33 eV, 22% of their mean size (0.28 eV without RPBE)", "signs": "agree"}, "clean": {"rev-vdW-DF2": 0.69, "r²SCAN+rVV10": 0.76, "optB88-vdW": 0.68, "RPBE": 0.75}}, "in_rev-vdW-DF2": {"apart": {"Rh(PF3)*": "Rh to 5 Si", "Rh*": "Rh to 1 Rh and 5 Si", "PF3*": "no bond to the slab"}, "at_the_top": {"bonds_to_the_slab_Å": {"Rh1–Si(l)": [2.29, 2.31, 2.31, 2.43], "Rh1–Si(s)": [2.38], "P3–Si(l)": [2.52]}, "own_bonds_Å": {"F2–P3": 1.57, "P3–F4": 1.58, "P3–F5": 1.58}, "bader_charge_e": -1.19, "bader_charges_e": {"Rh1": -1.12, "F2": -0.79, "P3": 2.31, "F4": -0.8, "F5": -0.79}, "work_function_eV": {"the_layer_alone": 4.76, "with_it": 4.79}, "wavenumbers_cm-1": "20i 14i 22 32 101 107 148 195 201 312 323 449 801 822 845", "structure_Å": "Rh1 0.00 0.00 2.24; F2 1.07 1.54 5.28; P3 0.08 2.52 4.55; F4 -1.30 1.90 4.97; F5 0.15 3.71 5.60; Si(s) 0.92 0.18 0.06; Si(l) -2.01 0.18 1.14; Si(l) -1.08 -2.14 1.85; Si(l) 0.19 2.27 2.05; Si(l) 2.08 -0.98 2.36"}}, "notes": ["PF3* is bound differently on the clean face (P to 1 Rh), so the two faces' values are of unlike states."], "notes_on_the_results": {"doubts": ["The top moves an atom of the slab or the layer by 0.94 Å, so it doesn't simply lie on the face as that was cut."]}, "run_times": ["a search for a fragment's layers with the learned potential PET-MAD (132 atoms): 6,828 s on 16 vCPUs (AMD EPYC).", "anneals by molecular dynamics, and relaxations with a learned potential, and not DFT (120 atoms): 67 s on one shared H100.", "relaxations with a learned potential, and not DFT (120 atoms): 1 s on one shared H100.", "rev-vdW-DF2 relaxation of a slab in our DFT code, 5 runs (120 atoms): 104 to 233 s each on 16 vCPUs (AMD EPYC, Intel Xeon).", "rev-vdW-DF2 single point on a slab in our DFT code, with a search for lower electronic states, 4 runs (120 to 125 atoms): 88 to 707 s each on 16 vCPUs (AMD EPYC, Intel Xeon).", "a search for a fragment's poses with the learned potential PET-MAD (125 atoms): 1,195 s on 16 vCPUs (Intel Xeon).", "a search for a step's saddles with the learned potential PET-MAD (125 atoms): 2,251 s on 16 vCPUs (Intel Xeon).", "rev-vdW-DF2 search for a saddle and its ends in our DFT code, with the learned potential PET-MAD choosing the steps, 2 runs (125 atoms): 2,700 to 6,845 s each on 16 vCPUs (AMD EPYC, Intel Xeon).", "r²SCAN+rVV10 single point on a slab in our DFT code, with a search for lower electronic states, 2 runs (120 to 125 atoms): 208 to 244 s each on 16 vCPUs (AMD EPYC, Intel Xeon).", "optB88-vdW single point on a slab in our DFT code, with a search for lower electronic states, 2 runs (120 to 125 atoms): 79 to 116 s each on 16 vCPUs (Intel Xeon).", "RPBE single point on a slab in our DFT code, with a search for lower electronic states, 2 runs (120 to 125 atoms): 33 to 43 s each on 16 vCPUs (AMD EPYC).", "rev-vdW-DF2 relaxation of a held top in our DFT code, with the learned potential PET-MAD choosing the steps, 2 runs (125 atoms): 106 to 271 s each on 16 vCPUs (AMD EPYC, Intel Xeon).", "rev-vdW-DF2 force constants of an adsorbate by finite differences in our DFT code (125 atoms): 976 s on 16 vCPUs (Intel Xeon)."]}